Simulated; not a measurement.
{"formula": "PbCrO4", "space_group": "P2_1/c", "property": "an insulator's gap by GW with its levels iterated, and r²SCAN's screening held", "method": {"name": "evGW₀, starting from the crystal as relaxed in r²SCAN", "program": "VASP 6.6.1; our DFT code", "as_run": ["evGW₀, by VASP on top of our DFT code's G₀W₀, on the structure that r²SCAN relaxed in our DFT code, without spin–orbit coupling or phonons. The levels in G are iterated, while the orbitals and the screening stay r²SCAN's."], "by_quantity": ["band gap, least direct gap: evGW₀"], "in_general": "The quasiparticle levels are put back into the Green's function until they reproduce themselves, while the orbitals and the screening stay r²SCAN's. That suits s and p semiconductors, and fails where r²SCAN's bands are poor. Spin–orbit coupling and phonons are left out. On nine simple solids it missed measured gaps, with phonons' effect removed, by 0.1 eV on average and 0.4 at worst. Those tests extrapolated the basis, where this calculation takes our DFT code's correction for it, and their errors needn't hold where compact d or f levels form a band edge. Our DFT code calculates the first step and VASP the further cycles. Our own scripts extrapolate the first step in k-points, apply our DFT code's correction for the incomplete basis, add the cycles' change, and interpolate onto denser bands."}, "notes": ["evGW₀, by VASP on top of our DFT code's G₀W₀, on the structure that r²SCAN relaxed in our DFT code, without spin–orbit coupling or phonons. The levels in G are iterated, while the orbitals and the screening stay r²SCAN's."], "caution": "Some of these results are doubtful; see the notes after them.", "structure": {"cell": {"a": 6.805, "b": 7.437, "c": 8.741, "beta": 127.18}, "sites": [["Pb", "4e", 0.1803, 0.1406, 0.2825], ["Cr", "4e", 0.3206, 0.6649, 0.2013], ["O", "4e", 0.1437, 0.6556, 0.6267], ["O", "4e", 0.1936, 0.509, 0.2486], ["O", "4e", 0.3472, 0.5995, 0.0333], ["O", "4e", 0.3983, 0.2113, 0.1125]], "relaxed_in": "r²SCAN", "starting_structure": "a measured one from the Crystallography Open Database"}, "values": {"band_gap_by_evGW₀_in_eV": 3.69, "least_direct_gap_by_evGW₀_in_eV": 3.75}, "notes_on_the_results": {"notes": ["Band gap by evGW₀: 3.69 eV, indirect, from a point near k = (0.45, 0, −0.29) to the zone-boundary point k = (0.5, 0, 0). At their nearest, the two edges' k-points lie 0.30 Å⁻¹ apart. The least direct gap is 3.75 eV, at the zone-boundary point k = (0.5, 0, 0). Here k is in the reciprocal axes of the conventional cell.", "Between the two edge states r²SCAN gives a gap of 2.05 eV, one step of GW from it gives 3.25 and evGW₀ gives 3.69.", "One step keeps only the share Z of the correction, 0.75 at the top and 0.73 at the bottom.", "Convergence: the first step is our DFT code's, extrapolated in its k-mesh, and with that program's own correction for its incomplete basis, which VASP's cycles lack. What the cycles add to it is VASP's, on 4 k-points with the screening cut off at 100 eV. The numerical error is about ±0.29 eV, its largest part from the first step. That error's share from the basis isn't measured for this crystal, but is taken as 40% of G₀W₀'s correction for it, and at least 0.25 eV, with more for the cycles.", "The compact d levels of Cr converge very slowly with the basis in GW, so where they form a band edge, the gap rests on our DFT code's correction for that basis, and may be off by a few tenths of an eV. But its accuracy isn't established for Cr, where the error may be larger. Spin–orbit coupling on Pb can narrow the gap by tenths of an eV or more where its p or d states form a band edge, above all a degenerate one."], "on_the_method": {"caveats": ["The compact d levels of Cr converge very slowly with the basis in GW, so where they form a band edge, the gap rests on our DFT code's correction for that basis, and may be off by a few tenths of an eV. But its accuracy isn't established for Cr, where the error may be larger.", "The numerical error is about ±0.29 eV, its largest part from the first step. That error's share from the basis isn't measured for this crystal, but is taken as 40% of G₀W₀'s correction for it, and at least 0.25 eV, with more for the cycles."], "uncertainty_of_the_calculation": {"band gap": "0.29 eV"}}}, "run_times": {"this_calculation": ["Our DFT code, G₀W₀@r²SCAN quasiparticle energies with their ground state, 2 runs (24 atoms, 904 bands, 100 eV screening cutoff): 4.0 min (2×2×2 k-mesh) and 11 min (20 k-points) on 16 vCPUs (AMD EPYC).", "Our DFT code, G₀W₀@r²SCAN quasiparticle energies without the basis correction, with their ground state (24 atoms, 20 k-points, 904 bands, 100 eV screening cutoff): 98 s on 16 vCPUs (Intel Xeon).", "Our DFT code, G₀W₀@r²SCAN quasiparticle energies with the basis correction, with their ground state (24 atoms, 20 k-points, 597 bands, 101 eV screening cutoff): 2.0 min on 16 vCPUs (Intel Xeon).", "Our DFT code, r²SCAN single point with band energies (24 atoms, 36 k-points, bands at 5 k-points): 16 s on 4 vCPUs (AMD EPYC)."]}}